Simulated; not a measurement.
{"formula": "Ti2PtAl", "space_group": "F-43m", "property": "optical response and colour of a metal", "method": {"name": "r²SCAN", "program": "dft", "known_error": "In our tests on 21 metals, its reflectance near 633 nm missed the measured one by 4 percentage points in the median, but by 19 to 28 in copper, TiN and AuAl₂, and in an earlier test by 38 in VN."}, "notes": ["The spectrum is that of independent particles, without local fields or spin–orbit coupling. The free electrons' damping isn't calculated, but taken as 0.1 eV. The transitions between bands are smeared by 0.1 eV, and their lifetimes, which would smooth peaks and dips, are left out.", "A reflectance is a flat surface's at normal incidence, and the colour is that of its mirror reflection in daylight. They and ε are means over polarisations. The film is free-standing and has that mean ε, and the sunlight is AM1.5G. The sphere is far smaller than the wavelength, and a value for a range is a mean over photon energy.", "These are the figures of the magnetic order that is given, and can change much with that order. The plasma energy and colour can be far off if the moments are false.", "The remaining notes are on the crystal's structure and ground state.", "r²SCAN can give a metal moments that are too large, or that the real one lacks, and can choose the wrong order."], "caution": "Some of these results are doubtful; see the notes after them.", "values": {"unscreened_plasma_energy_of_free_electrons_eV": null, "lowest_plasmon_eV": null, "interband_onset_eV": null, "reflectance_percent": {"450 nm": 59, "550 nm": 55, "633 nm": 52, "650 nm": 51}, "permittivity_at_633_nm": {"ε1": 22, "ε2": 22}, "interband_ε2": {"0.5 eV": 2.4, "0.75 eV": 11, "1 eV": 22, "1.25 eV": 19, "1.5 eV": 16, "2 eV": 24, "3 eV": 19, "5 eV": 12}, "colour_CIELAB": {"L*": 79, "a*": -2, "b*": -4, "C*": 5}, "sunlight_absorbed_by_an_opaque_piece_percent": 48, "daylight_through_a_10_nm_film_percent": 14, "absorption_of_a_small_sphere_in_water_um2_per_um3": {"400 to 700 nm": 8.4, "700 to 1350 nm": 2.6}, "mean_interband_ε2_from_800_to_2500_nm": 16}, "structure": {"cell": {"a": 6.289}, "sites": [["Ti", "4a", 0, 0, 0], ["Ti", "4c", 0.25, 0.25, 0.25], ["Pt", "4b", 0.5, 0.5, 0.5], ["Al", "4d", 0.75, 0.75, 0.75]], "relaxed_in": "r²SCAN", "starting_structure": "a calculated one from the Open Quantum Materials Database"}, "ground_state": {"method": "r²SCAN", "program": "dft", "energy_above_hull_meV_per_atom": 2, "magnetic_order": "ferromagnetic"}, "notes_on_the_results": {"notes": ["In this method it is a semimetal, whose few free carriers depend on how the Fermi level is smeared. Their plasma energy comes out about 1.1 eV, which is too rough to count as a value, and the plasmon gets none either.", "Up to 8 eV, the mean ε₂ of the transitions between bands has 5 peaks, of which the lowest in energy and the most prominent are 22 at 1.0 eV, 37 at 2.4 eV, 13 at 4.2 eV and 12 at 5.0 eV. It is already over 1 at 0.3 eV, the lowest energy that is looked at, so no onset is given.", "Between 0.5 and 5 eV, a small sphere of it in water absorbs with its most prominent peak at 4.41 eV, where its cross-section for each volume is 45 μm² per μm³ and ε is −0.35 + 9.4i. The sphere's plasmon needs ε₁ near −3.5 and a small ε₂."]}, "run_times": {"this_property": ["r²SCAN single point with independent-particle optics (4 atoms, 15×15×15 k-mesh, 60 bands, k·p interpolation between the k-points, spin-polarised): 64 s on 4 vCPUs (Intel Xeon)."]}}